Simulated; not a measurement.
{"formula": "Y3GaS6", "space_group": "Cmc2_1", "property": "point defect", "of": {"defect": "Y on Ga's site"}, "method": {"name": "r²SCAN supercell at one k-point, searched from several starting structures in PBEsol, corrected for its size, and set against HSE06's band edges", "program": "VASP 6.6.1, with our DFT code for the band edges and the permittivity, and pydefect 0.10.1 for the correction", "known_error": "This sort of defect wasn't checked systematically, but donors' levels deeper than 0.1 eV were 0.4 eV from measured ones on average, and anion vacancies' 0.6 eV; formation energies were 0.5 eV off for Schottky and Frenkel pairs, nearly all in halides, and a like calculation of neutral oxygen vacancies was 0.8 eV off."}, "notes": ["Charges from +2 to −2 were calculated, in a supercell of 60 atoms whose images lie 10.7 Å apart. There, at one mean-value k-point, away from Γ, VASP relaxed 17 defect structures with PBEsol, and then, with r²SCAN, the best at each charge that the defect held. A relaxation stops, often at its first step in the second functional, once it is predicted to gain under 4 meV more in the first or 8 meV in the second, and that gain is counted. One that runs out of steps may have up to 50 meV left. The size correction (after Kumagai and Oba) uses a static permittivity of 12.3 to 13.3 by axis.", "The remaining notes are on the crystal's structure and ground state.", "The gap in r²SCAN is typically 20 to 30% too narrow, by our tests."], "caution": "Some of these results are doubtful; see the notes after them.", "structure": {"cell": {"a": 10.694, "b": 13.287, "c": 6.451}, "sites": [["Y", "4a", 0, 0.0984, 0], ["Y", "8b", 0.185, 0.4002, 0.0875], ["Ga", "4a", 0, 0.2996, 0.6251], ["S", "4a", 0, 0.2832, 0.2758], ["S", "4a", 0, 0.459, 0.7691], ["S", "8b", 0.1626, 0.03, 0.2928], ["S", "8b", 0.1647, 0.2331, 0.8025]], "relaxed_in": "r²SCAN", "starting_structure": "a calculated one from the Materials Project"}, "values": {"host_band_gap_eV": 3.1, "stable_charges": [0, -2], "transition_levels": [{"charges": "0/-2", "above_valence_band_eV": 2.66, "below_conduction_band_eV": 0.43}], "formation_energy_with_fermi_level_at_valence_band_top_eV": {"0": 1.43, "-1": 4.62, "-2": 6.75}, "formation_energy_with_fermi_level_in_mid_gap_eV": 1.43, "growth_for_these_energies": {"favours_the_defect": "most", "chemical_potentials_from_elements_at_0_K_eV": {"Y": -4.37, "Ga": -0.45}, "in_equilibrium_with": ["solid Y₂S₃ (structure by analogy)"]}, "opposite_growth": {"chemical_potentials_from_elements_at_0_K_eV": {"Y": -6.05, "Ga": -2.03}, "in_equilibrium_with": ["solid Ga₂S₃ from the Materials Project"], "adds_to_formation_energy_eV": 0.1}}, "ground_state": {"method": "r²SCAN", "program": "our DFT code", "energy_above_hull_meV_per_atom": 0, "magnetic_order": "none"}, "notes_on_the_results": {"notes": ["Aligned by the mean electrostatic potential, HSE06's valence-band top lies 0.39 eV below r²SCAN's, and its conduction-band bottom 0.19 eV above r²SCAN's, whose gap is 2.52 eV with the supercell's settings. Unless it is said below, a deep level stays put while those edges move, so its depth changes by that edge's shift.", "The level (0/−2) takes more than one electron at once (negative U), and there the charge −1 lies 0.53 eV higher.", "At a charge of 0, it has 4 S at 2.56 to 2.58 Å, where Ga had 4 S at 2.26 to 2.31 Å. At a charge of −2, it has 5 S at 2.59 to 2.85 Å, where Ga had 4 S at 2.26 to 2.31 Å, and lies 0.3 Å off the site, and one Ga atom has moved 0.8 Å off its site. At a charge of +1 the defect has the localised hole. 39% of its orbital is on one S, with 24% in all on two more S nearby. The first S's bond to Ga, of 2.27 Å, lengthens by 0.04 Å, and its 3 bonds to Y, of 2.71 to 2.90 Å, lengthen by between 0.02 and 0.38 Å. The S moves 0.23 Å relative to those neighbours.", "At a charge of +2 it or the atoms near it can rearrange, but the best such structure that was found misses being stable by 0.46 eV where it comes nearest: it has 4 S at 2.53 to 2.62 Å, where Ga had 4 S at 2.26 to 2.31 Å, and one S atom has moved 0.9 Å off its site, and two S have formed a bond of 2.15 Å.", "These further numbers aren't settled. The distortion that traps the hole costs 0.50 eV, so that its light would peak at 2.55 eV.", "A hole traps itself beside it by 0.05 eV, and in the perfect crystal by perhaps 0.28 eV, so the defect hardly binds it, and the energy and levels at a charge of +1 aren't counted.", "These numbers aren't settled, and are only for information. With the Fermi level at the valence-band top, the formation energy came out at 1.84 eV at a charge of +2 and 1.39 eV at +1. A localised carrier's energy is from an orbital of the distorted cell without it, and moves with its band edge from r²SCAN to HSE06. Counted from the valence-band top, the runs put the level (+1/0) at 0.05 eV.", "An electron that might trap itself beside it wasn't sought. This Y has its usual valence at a charge of 0, so at −2 the last electrons may be trapped on the host's atoms beside it. Only the nearest neighbours are listed, so longer bonds may be left out. Where Y has a partly filled d shell, its levels are less sure, since r²SCAN misplaces such a shell. HSE06 often makes so wide a gap too narrow, by a few tenths of an eV or, in the widest, by over 2 eV, so levels may lie further from one edge or both than is given, and one just inside the true gap may be missed. The edges' error also passes into the formation energies of charged states, and of those with a shallow or localised carrier."]}, "run_times": {"this_property": ["Our DFT code, r²SCAN single point (20 atoms, 24 k-points): 18 s on 4 vCPUs (AMD EPYC).", "Our DFT code, HSE06 single point with band energies (20 atoms, 36 k-points, bands at 3 k-points): 2.4 min on 32 vCPUs (AMD EPYC).", "Our DFT code, r²SCAN single point with band energies (20 atoms, 54 k-points, bands at 4 k-points): 39 s on 4 vCPUs (AMD EPYC).", "Our DFT code, r²SCAN DFPT Γ-point phonons, permittivity and Born charges with their ground state (20 atoms, 48 k-points, further k-points of its own for the field's response): 91 s on 16 vCPUs (AMD EPYC).", "pydefect, finite-size charge corrections, 24 runs: 2 to 4 s each on 4 vCPUs (AMD EPYC), summing to 57 s.", "Its runs, timed or not, include those on the perfect crystal, and any on an element, but not those behind its hull of competing phases."]}}